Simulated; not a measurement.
{"formula": "CoRu", "space_group": "Pmma", "property": "lattice thermal conductivity", "of": {"temperature_K": 300}, "method": {"name": "the phonons' Boltzmann equation with three-phonon, four-phonon and isotope scattering but none by electrons or spins, and wave-like tunnelling between branches, on forces from r²SCAN", "program": "The DFT code, phono3py 4.13 and FourPhonon 1.3, with our own scripts for the force constants", "known_error": "In our test on six metals, against the lattice's part in published calculations that have the electrons' scattering, three came within 15% and three were about 2 to 4 times too high, and four carbides and nitrides that we checked for their high values were 4 to 9 times too high."}, "notes": ["Those differ slightly, which adds to the error of any difference between the runs, and can by itself fail a check.", "The conductivity is the ordered model's. Scattering by disorder is left out, so the disordered alloy's may be several times lower, above all where it mixes unlike masses.", "The conductivity is a mean over directions, for the perfect lattice as it is at 0 K, whether or not that survives to this temperature.", "The force constants were fitted to the forces in 90 randomly displaced supercells, without the long-range forces of Born charges, which need a gap.", "The forces are those of the antiferromagnetic state that was calculated, at 0 K. Heat that the spins carry is left out, and so is their scattering of phonons. That scattering would lower the lattice's part, above all where the spins are disordered.", "In r²SCAN the crystal has no gap, or one of under 0.1 eV. Heat that electrons carry, which is most of a good metal's, is left out, and so is their scattering of phonons. In our test, InAs, InSb and black phosphorus, whose calculated gaps are under 0.1 eV, came within 13% of their measured conductivities. Cu, TiC and θ-TaN came within 15% of the lattice's part in published calculations that have that scattering, but W was 4 times as high. Al was about 2 to 3.5 times as high as published even without it. TiN, HfN, TaC and NbC, which were checked for their high values, were 4 to 9 times as high as published lattice parts.", "The strongest bonds set the cubic forces' share, which says little of a loosely held atom.", "The carriers' medians are weighted by the heat that each mode carries, and that of the free path needn't be the product of the other two. These medians follow whichever modes still carry the heat, so more scattering can raise them.", "Branches are counted from the lowest at each wavevector.", "The phonons' mesh has 3,549 wavevectors, and a listed mode's share of the heat is that of all its equivalent wavevectors together. The modes nearest Γ also stand for the longer waves that the mesh misses, so their shares, and those of the lowest frequencies, depend on the mesh.", "Tunnelling between branches is in the conductivity, and is left out of the shares of the heat and of the medians. Tunnelling isn't calculated again for any figure in grains, with one isotope or without four-phonon scattering.", "The grains' walls are taken to scatter every phonon.", "The heat capacity and the diffusivity too are the vibrations' alone.", "The supercells' electrons are smeared by 0.2 eV, which weakens any anomaly that comes from the Fermi surface.", "Wavevectors q are in the reciprocal axes of the conventional cell.", "The remaining notes are on the crystal's structure and ground state.", "r²SCAN puts the magnetic metals Cr, Fe and Co too low in energy beside many of their compounds, so one that has been made can seem unstable, most of all where that element is among its competing phases.", "r²SCAN can give a metal moments that are too large, or that the real one lacks, and can choose the wrong order."], "values": {"conductivity_W_per_m_K": 20, "conductivity_by_axis_W_per_m_K": {"a": 24, "b": 18, "c": 17}, "isotopically_pure_conductivity_W_per_m_K": 22, "conductivity_in_100_nm_grains_W_per_m_K": 15, "lattice_thermal_diffusivity_mm2_per_s": 6.2, "isochoric_heat_capacity_MJ_per_m3_K": 3.17, "heat_carriers": {"median_free_path_nm": 18, "median_speed_km_per_s": 2.2, "median_lifetime_ps": 9.4, "percent_of_heat_capacity_that_carries_half_the_heat": 9.9}, "frequency_below_which_heat_is_carried_cm-1": {"50%": 150, "90%": 212}, "percent_of_heat_by_frequency_cm-1": {"0 to 50": 11, "50 to 75": 8, "75 to 100": 9, "100 to 125": 9, "125 to 150": 12, "150 to 175": 17, "175 to 200": 17, "200 to 225": 12, "over 225": 4}, "percent_of_heat_by_branch": {"1": 15, "2": 15, "3": 22, "4": 8, "5": 11, "6": 11, "7 to 12": 18}, "modes_that_carry_the_most_heat": [{"branch": 3, "at": "q = (0, 1/21, 0)", "equivalent_wavevectors": 2, "frequency_cm-1": 35, "speed_km_per_s": 5.7, "lifetime_ps": 78, "percent_of_heat": 1.2}, {"branch": 3, "at": "q = (1/13, 0, 1/13)", "equivalent_wavevectors": 4, "frequency_cm-1": 51, "speed_km_per_s": 5.9, "lifetime_ps": 37, "percent_of_heat": 1.1}, {"branch": 3, "at": "q = (0, 0, 1/13)", "equivalent_wavevectors": 2, "frequency_cm-1": 36, "speed_km_per_s": 6.2, "lifetime_ps": 59, "percent_of_heat": 1.0}, {"branch": 3, "at": "q = (1/13, 1/21, 1/13)", "equivalent_wavevectors": 8, "frequency_cm-1": 64, "speed_km_per_s": 6.0, "lifetime_ps": 20, "percent_of_heat": 1.0}, {"branch": 3, "at": "q = (1/13, 0, 0)", "equivalent_wavevectors": 2, "frequency_cm-1": 41, "speed_km_per_s": 6.6, "lifetime_ps": 47, "percent_of_heat": 1.0}, {"branch": 3, "at": "q = (1/13, 1/21, 0)", "equivalent_wavevectors": 4, "frequency_cm-1": 53, "speed_km_per_s": 6.1, "lifetime_ps": 26, "percent_of_heat": 0.8}, {"branch": 3, "at": "q = (0, 1/21, 1/13)", "equivalent_wavevectors": 4, "frequency_cm-1": 54, "speed_km_per_s": 6.3, "lifetime_ps": 25, "percent_of_heat": 0.8}, {"branch": 1, "at": "q = (1/13, 1/21, 1/13)", "equivalent_wavevectors": 8, "frequency_cm-1": 30, "speed_km_per_s": 3.1, "lifetime_ps": 33, "percent_of_heat": 0.5}], "heat_capacity_weighted_anharmonic_linewidth_percent_of_frequency": 0.54, "cubic_forces_at_classical_thermal_displacements_percent_of_harmonic": 14, "four_phonon_percent_of_heat_carrying_phonons_scattering": 11, "tunnelling_percent_of_conductivity": 1}, "structure": {"cell": {"a": 4.134, "b": 2.654, "c": 4.422}, "sites": [["Co", "2e", 0.25, 0, 0.1644], ["Ru", "2f", 0.25, 0.5, 0.6747]], "relaxed_in": "r²SCAN", "starting_structure": "an ordered model of a disordered alloy, made by putting other elements into a structure from the Materials Project or the Crystallography Open Database and relaxing it with the learned potential PET-OMat"}, "ground_state": {"method": "r²SCAN", "program": "dft", "energy_above_hull_meV_per_atom": 183, "magnetic_order": "antiferromagnetic"}, "notes_on_the_results": {"notes": ["The conductivity would be 15% higher without four-phonon scattering, and 5% lower in the relaxation-time approximation.", "Our own correction for the longest sound waves, which phono3py's mesh samples poorly, gives 5% of the conductivity.", "A separate calculation of its harmonic spectrum, by frozen waves, found no imaginary mode at its own wavevectors."]}, "run_times": {"this_property": ["Drawing of randomly displaced supercells: 1 s on 4 vCPUs (Intel Xeon).", "r²SCAN single point, 91 runs (spin-polarised): from 27 s (24 atoms, 60 k-points) to 3.6 min (40 atoms, 80 k-points) on 16 vCPUs (AMD EPYC), summing to 2.0 h.", "r²SCAN single point, 3 runs (spin-polarised): from 2.6 min (32 atoms, 45 k-points) to 4.8 min (40 atoms, 36 k-points) on 16 vCPUs (AMD EPYC), summing to 12 min.", "phono3py and FourPhonon, phonon Boltzmann transport with three-phonon scattering and randomly sampled four-phonon processes, after a fit of force constants to given forces (4 atoms, 3,549 three-phonon q-points): 6.5 min on 16 vCPUs (Intel Xeon).", "Together these used 36 vCPU-hours."]}}